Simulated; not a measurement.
{"formula": "La3Pt8Ge3", "space_group": "C2/m", "property": "optical response and colour of a metal", "method": {"name": "r²SCAN", "program": "dft", "known_error": "In our tests on 21 metals, its reflectance near 633 nm missed the measured one by 4 percentage points in the median, but by 19 to 28 in copper, TiN and AuAl₂, and in an earlier test by 38 in VN."}, "notes": ["The spectrum is that of independent particles, without local fields or spin–orbit coupling. The free electrons' damping isn't calculated, but taken as 0.1 eV. The transitions between bands are smeared by 0.1 eV, and their lifetimes, which would smooth peaks and dips, are left out.", "A reflectance is a flat surface's at normal incidence, and the colour is that of its mirror reflection in daylight. They and ε are means over polarisations. The film is free-standing and has that mean ε, and the sunlight is AM1.5G. The sphere is far smaller than the wavelength, and a value for a range is a mean over photon energy.", "r²SCAN misplaces the f levels of La, so the transitions from or to them are unreliable.", "The lowest plasmon is taken as the first energy at which ε₁ rises through zero with an ε₂ under 2, or under 5 if that zero is sharp. The strongest peak of energy loss can lie far higher. Over 8 eV ε₁ often grazes zero, so the plasmon can be many eV wide, and another zero could have counted. Its energy hasn't been tested against measurement."], "structure": {"cell": {"a": 16.408, "b": 4.367, "c": 8.976, "beta": 121.82}, "sites": [["La", "2a", 0, 0, 0], ["La", "4i", 0.2928, 0, 0.3336], ["Pt", "4i", 0.1082, 0, 0.3842], ["Pt", "4i", 0.1376, 0, 0.8425], ["Pt", "4i", 0.3562, 0, 0.7555], ["Pt", "4i", 0.4909, 0, 0.3107], ["Ge", "2c", 0, 0, 0.5], ["Ge", "4i", 0.3265, 0, 0.9963]], "relaxed_in": "r²SCAN", "starting_structure": "a calculated one from the Alexandria database"}, "values": {"unscreened_plasma_energy_of_free_electrons_eV": 3.16, "least_unscreened_plasma_energy_over_polarisations_eV": 2.61, "polarisation_of_plasmon_and_onset": "in the direction in which the crystal conducts best", "lowest_plasmon_eV": 13.06, "interband_onset_eV": null, "reflectance_percent": {"450 nm": 46, "550 nm": 48, "633 nm": 52, "650 nm": 52}, "permittivity_at_633_nm": {"ε1": -0.21, "ε2": 18}, "interband_ε2": {"0.5 eV": 71, "0.75 eV": 41, "1 eV": 37, "1.25 eV": 31, "1.5 eV": 24, "2 eV": 17, "3 eV": 14, "5 eV": 8.2}, "plasmonic_quality_−ε1/ε2_at_633_nm": 0.01, "colour_CIELAB": {"L*": 75, "a*": 2, "b*": 2, "C*": 3}, "sunlight_absorbed_by_an_opaque_piece_percent": 44, "daylight_through_a_10_nm_film_percent": 28, "width_of_hyperbolic_range_eV": 0.0, "absorption_of_a_small_sphere_in_water_um2_per_um3": {"400 to 700 nm": 15, "700 to 1350 nm": 5.4}, "mean_interband_ε2_from_800_to_2500_nm": 38}, "ground_state": {"method": "r²SCAN", "program": "dft", "energy_above_hull_meV_per_atom": 44, "magnetic_order": "none"}, "notes_on_the_results": {"notes": ["The free electrons' plasma energy is 3.16 eV (3.8 along b, 3.0 at 13° from c and 2.6 at 45° from a). The plasmon is given for light polarised in the direction in which the crystal conducts best. That polarisation's ε₁ first rises through zero at 2.66 eV, but with an ε₂ of 13 that is too damped to count as a plasmon. The lowest zero that is sharp, or has little loss, is the plasmon at 13.06 eV.", "For light polarised in the direction in which the crystal conducts best, the ε₂ of the transitions between bands is already over 1 at 0.3 eV, the lowest energy that is looked at, so no onset is given. A clear window, in which it stays under 1 just above the plasmon, is looked for only where the plasmon lies under 5 eV.", "At 633 nm, by axis, ε is −1.9 + 17i at 17° from c, −1.2 + 20i along b and 2.6 + 16i at 49° from a. Depending on the polarisation, the reflectance runs from 48 to 55%, a contrast of 7 points.", "The absorption of a small sphere of it in water has no strong, clear peak between 0.5 and 5 eV, but rises to 56 μm² per μm³ by 5 eV. The sphere's plasmon needs ε₁ near −3.5 and a small ε₂.", "From 2.91 eV to 4.08 eV, ε₁ is negative for one polarisation and positive for another, and that is the widest of several such stretches. But to count as hyperbolic it has to be larger in size than ε₂ in both, and no such range is 0.05 eV wide. Within that stretch it comes nearest at 3.73 eV, where ε is −1.3 + 13i nearly perpendicular to the bc plane and 1.1 + 12i at 9° from c."]}, "run_times": {"this_property": ["r²SCAN single point with independent-particle optics (14 atoms, 240 k-points, 267 bands, k·p interpolation between the k-points): 1.8 min on 16 vCPUs (AMD EPYC)."]}}